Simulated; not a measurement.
{"formula": "Nb5GaP2", "space_group": "I4/mcm", "property": "optical response and colour of a metal", "method": {"name": "r²SCAN", "program": "dft", "known_error": "In our tests on 21 metals, its reflectance near 633 nm missed the measured one by 4 percentage points in the median, but by 19 to 28 in copper, TiN and AuAl₂, and in an earlier test by 38 in VN."}, "notes": ["The spectrum is that of independent particles, without local fields or spin–orbit coupling. The free electrons' damping isn't calculated, but taken as 0.1 eV. The transitions between bands are smeared by 0.1 eV, and their lifetimes, which would smooth peaks and dips, are left out.", "A reflectance is a flat surface's at normal incidence, and the colour is that of its mirror reflection in daylight. They and ε are means over polarisations. The film is free-standing and has that mean ε, and the sunlight is AM1.5G. The sphere is far smaller than the wavelength, and a value for a range is a mean over photon energy.", "The lowest plasmon is taken as the first energy at which ε₁ rises through zero with an ε₂ under 2, or under 5 if that zero is sharp. The strongest peak of energy loss can lie far higher. Over 8 eV ε₁ often grazes zero, so the plasmon can be many eV wide, and another zero could have counted. Its energy hasn't been tested against measurement."], "structure": {"cell": {"a": 6.615, "c": 11.676}, "sites": [["Nb", "4c", 0, 0, 0], ["Nb", "16l", 0.1583, 0.6583, 0.144], ["Ga", "4a", 0, 0, 0.25], ["P", "8h", 0.3616, 0.8616, 0]], "relaxed_in": "r²SCAN", "starting_structure": "a guess, made by putting other elements into another crystal's structure, and relaxing or resizing it with learned potentials"}, "values": {"unscreened_plasma_energy_of_free_electrons_eV": 4.05, "least_unscreened_plasma_energy_over_polarisations_eV": 3.98, "polarisation_of_plasmon_and_onset": "none, as they are those of the mean ε", "lowest_plasmon_eV": 20.42, "interband_onset_eV": null, "reflectance_percent": {"450 nm": 49, "550 nm": 54, "633 nm": 56, "650 nm": 57}, "permittivity_at_633_nm": {"ε1": -0.54, "ε2": 23}, "interband_ε2": {"0.5 eV": 76, "0.75 eV": 49, "1 eV": 34, "1.25 eV": 29, "1.5 eV": 27, "2 eV": 22, "3 eV": 15, "5 eV": 12}, "plasmonic_quality_−ε1/ε2_at_633_nm": 0.02, "colour_CIELAB": {"L*": 78, "a*": 0, "b*": 5, "C*": 5}, "sunlight_absorbed_by_an_opaque_piece_percent": 41, "daylight_through_a_10_nm_film_percent": 22, "width_of_hyperbolic_range_eV": 0.0, "absorption_of_a_small_sphere_in_water_um2_per_um3": {"400 to 700 nm": 14, "700 to 1350 nm": 4.8}, "mean_interband_ε2_from_800_to_2500_nm": 40}, "ground_state": {"method": "r²SCAN", "program": "dft", "energy_above_hull_meV_per_atom": 0, "magnetic_order": "none"}, "notes_on_the_results": {"notes": ["The free electrons' plasma energy is 4.05 eV (4.0 across c and 4.2 along c). The mean ε₁ first rises through zero at 1.50 eV, but with an ε₂ of 28 that is too damped to count as a plasmon. The lowest zero that is sharp, or has little loss, is the plasmon at 20.42 eV.", "The mean ε₂ of the transitions between bands is already over 1 at 0.3 eV, the lowest energy that is looked at, so no onset is given. A clear window, in which it stays under 1 just above the plasmon, is looked for only where the plasmon lies under 5 eV.", "At 633 nm, by axis, ε is 1.1 + 22i across c and −3.7 + 24i along c. Depending on the polarisation, it reflects 55% across c and 59% along c, a contrast of 5 points by the unrounded values.", "The absorption of a small sphere of it in water has no strong, clear peak between 0.5 and 5 eV, but rises to 45 μm² per μm³ by 5 eV. The sphere's plasmon needs ε₁ near −3.5 and a small ε₂.", "From 1.27 eV to 2.80 eV, ε₁ is negative for one polarisation and positive for another, and that is the widest of several such stretches. But to count as hyperbolic it has to be larger in size than ε₂ in both, and no such range is 0.05 eV wide. Within that stretch it comes nearest at 1.60 eV, where ε is 3.2 + 26i across c and −3.8 + 28i along c."]}, "run_times": {"this_property": ["r²SCAN single point with independent-particle optics (16 atoms, 245 k-points, 218 bands, k·p interpolation between the k-points): 2.5 min on 4 vCPUs (AMD EPYC)."]}}